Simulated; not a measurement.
{"material": "amorphous ZrO₂ on monolayer MoS₂", "family": "amorphous insulators on monolayer channels", "design": {"channel": "MoS2", "host": "Zr", "guest": null, "share": 0.4, "nitrogen": 0}, "what": "one periodic stack of amorphous ZrO₂ and monolayer MoS₂, with two interfaces", "formula": "Mo12Zr37H8O78S24", "method": "A stack is periodic, with one perfect trigonal prismatic sheet of 12 formula units between the two faces of a film of the insulator. The film was melted and quenched alone by the learned potential PET-MAD, with every mass set to 25 u, and four hydrogens on each face, which extra anions balance (two H₂O in an oxide). Restraints kept it within 21 Å, the anions apart, and each hydrogen on an anion near its face. That potential, with D3's dispersion, laid the sheet on the film and set the stack's height. Then r²SCAN+rVV10 relaxed its atoms for up to about eight steps at Γ, and r²SCAN at one other k-point lined up the sheet and the film's middle by the potentials at their atoms. The insulator's edges are medians over 6 cells of the glass alone, which PET-MAD quenched and r²SCAN relaxed. They are from PBE0 with 1/ε∞ of exact exchange, in one snapshot of PET-MAD's zero-point and 300 K vibrations. The sheet is cut from the 2H crystal, as r²SCAN+rVV10 relaxes that. Its edges are the free sheet's in HSE06, each moved as spin–orbit coupling moves r²SCAN's. The code is our DFT code, but for the crystal, the spin–orbit shifts and the glass's ε∞, which are VASP's.", "check_against_measurements": {"summary": "This method failed its check, against 20 barriers for holes by photoemission on MoS₂ and WS₂ of one or more layers. A change of insulator was 1.31 eV off (root mean square), where 0.5 was allowed and predicting no change gives 1.28. The values were 1.0 eV off, and the worst, one each of TiO₂ and ZnO, 2.5 eV. Three changes of channel on silica were 0.95 eV off, against 0.57. Six conduction edges by internal photoemission were from 0.4 eV too low to 1.4 eV too high. These figures are from before hydrogen was tethered to the anions in the melt. The channel's gap, which the barrier for electrons subtracts, is unchecked, as are the density, the permittivity and the bonds.", "properties": {}}, "caveats": ["The barriers rest on the dipoles of the film's faces, which the potential and the assumed amount of hydrogen set, and the standard errors leave that out. The potential feels no long-range field, and nothing keeps a film unpolarised. So a stack's barriers are for the film's middle, between faces whose own can differ by 2 eV. An insulator that is grown on a sheet may meet it quite differently, and its screening of the sheet's gap isn't included.", "A stack has a gap if r²SCAN gives it over 0.3 eV at its one k-point. The others are averaged in, and the mean is unsound if they are the majority.", "By our own rule, a cell is partly crystallised if its cations' strongest Bragg peak is over half a perfect crystal's. Glassy ones have 0.15 to 0.4 of it, and some lie between.", "The hybrid's gaps of these glasses can miss those of real films by about 2 eV either way. Silica's is 9.9 eV against a measured 8.9 (Afanas'ev and Stesmans, 2000).", "The quick quench leaves defects in some films, such as molecules of water, or silicon with under four anions."], "against_photoemission": "In this design's mean, the barrier for holes is 1.17 eV below one group's measured value. In this design's estimate for four sheets, against channels of more than one layer, the barrier for holes is 0.57 eV above one group's measured value. Those two groups' measurements conflict by about 1.7 eV, once the calculated change with thickness is allowed for.", "this_stack": {"electron_barrier_ev": 2.256, "hole_barrier_ev": 1.104, "r2scan_gap_at_one_k_point_ev": 2.126}, "mean_of_all_stacks": {"electron_barrier_ev": 1.768, "hole_barrier_ev": 1.591, "percent_with_a_gap": 100.0}, "partly_crystallised": false, "strongest_bragg_peak_of_the_cations": 0.322, "closest_pair_across_without_hydrogen": {"atoms": "S–O", "angstrom": 3.06}, "hydrogens_on_no_anion": 0, "quench_ps": 13.8, "structure_from_learned_potential": {"lattice_angstrom": [[11.0, 0.0, 0.0], [-5.5, 9.526, 0.0], [0.0, 0.0, 24.323]], "sites_fractional": [["Mo", 0.1565, 0.6569, 0.057], ["S", 0.8242, 0.3236, 0.9927], ["S", 0.8245, 0.3259, 0.1206], ["Mo", 0.3249, 0.9926, 0.0572], ["S", 0.991, 0.6576, 0.9925], ["S", 0.9884, 0.6555, 0.1199], ["Mo", 0.1569, 0.159, 0.0565], ["S", 0.824, 0.8255, 0.9933], ["S", 0.8247, 0.825, 0.1208], ["Mo", 0.3237, 0.4916, 0.0574], ["S", 0.9903, 0.1583, 0.993], ["S", 0.9914, 0.1591, 0.1209], ["Mo", 0.4916, 0.8253, 0.0579], ["S", 0.1577, 0.4913, 0.9932], ["S", 0.1568, 0.4913, 0.1211], ["Mo", 0.4909, 0.325, 0.0567], ["S", 0.1582, 0.992, 0.993], ["S", 0.1574, 0.9932, 0.12], ["Mo", 0.657, 0.6577, 0.0571], ["S", 0.3241, 0.3258, 0.9929], ["S", 0.3232, 0.3246, 0.1204], ["Mo", 0.825, 0.9925, 0.0573], ["S", 0.4898, 0.6587, 0.9941], ["S", 0.491, 0.6579, 0.1215], ["Mo", 0.6583, 0.1584, 0.0572], ["S", 0.3244, 0.8253, 0.9943], ["S", 0.3232, 0.825, 0.1213], ["Mo", 0.8235, 0.4904, 0.0559], ["S", 0.4916, 0.1579, 0.9931], ["S", 0.4916, 0.1592, 0.121], ["Mo", 0.9906, 0.824, 0.0565], ["S", 0.6569, 0.4917, 0.9924], ["S", 0.6586, 0.4916, 0.1204], ["Mo", 0.9908, 0.3245, 0.0569], ["S", 0.6586, 0.9919, 0.9939], ["S", 0.659, 0.993, 0.1214], ["Zr", 0.0234, 0.4191, 0.7127], ["O", 0.2151, 0.3541, 0.6169], ["O", 0.9636, 0.5826, 0.5231], ["Zr", 0.9054, 0.5762, 0.6104], ["Zr", 0.1451, 0.2769, 0.4405], ["O", 0.6227, 0.6686, 0.8793], ["Zr", 0.4911, 0.873, 0.5217], ["O", 0.0841, 0.804, 0.2283], ["Zr", 0.0275, 0.255, 0.5627], ["Zr", 0.1447, 0.8902, 0.7191], ["O", 0.5487, 0.0345, 0.6359], ["Zr", 0.7503, 0.0518, 0.6313], ["O", 0.4029, 0.2275, 0.5053], ["O", 0.1842, 0.9777, 0.5554], ["O", 0.4614, 0.1699, 0.6918], ["O", 0.3988, 0.7408, 0.4555], ["Zr", 0.4264, 0.1532, 0.7724], ["O", 0.4886, 0.3782, 0.2366], ["Zr", 0.8142, 0.9259, 0.4572], ["O", 0.9183, 0.1109, 0.2993], ["O", 0.5601, 0.5752, 0.3317], ["O", 0.3691, 0.6402, 0.362], ["O", 0.7806, 0.5558, 0.8442], ["O", 0.438, 0.0195, 0.5337], ["Zr", 0.4624, 0.9112, 0.7077], ["O", 0.6319, 0.7476, 0.4943], ["O", 0.4036, 0.5216, 0.8098], ["Zr", 0.8771, 0.5529, 0.7748], ["O", 0.4292, 0.7263, 0.6627], ["Zr", 0.5854, 0.4942, 0.8259], ["O", 0.9575, 0.3826, 0.3089], ["O", 0.4616, 0.7692, 0.7658], ["Zr", 0.6381, 0.7005, 0.5777], ["O", 0.683, 0.8134, 0.3909], ["O", 0.5841, 0.0949, 0.7699], ["O", 0.6409, 0.6652, 0.7659], ["Zr", 0.2693, 0.0236, 0.4752], ["O", 0.1745, 0.6752, 0.3254], ["O", 0.9847, 0.1159, 0.6284], ["O", 0.4495, 0.2787, 0.8494], ["O", 0.1937, 0.3194, 0.356], ["O", 0.2152, 0.8169, 0.4516], ["O", 0.88, 0.3665, 0.7776], ["O", 0.0458, 0.2458, 0.7386], ["O", 0.7118, 0.3722, 0.4724], ["Zr", 0.7702, 0.2183, 0.4786], ["Zr", 0.418, 0.1067, 0.3373], ["Zr", 0.7649, 0.6895, 0.3597], ["O", 0.9828, 0.7723, 0.6509], ["O", 0.9641, 0.0858, 0.4086], ["O", 0.8157, 0.197, 0.5659], ["Zr", 0.9991, 0.9379, 0.5957], ["Zr", 0.0595, 0.7694, 0.3068], ["O", 0.5949, 0.5926, 0.6595], ["O", 0.2002, 0.1187, 0.4226], ["O", 0.4898, 0.9636, 0.342], ["Zr", 0.4404, 0.5944, 0.7208], ["Zr", 0.7803, 0.1385, 0.7613], ["O", 0.3871, 0.3795, 0.7095], ["O", 0.5943, 0.5059, 0.5329], ["Zr", 0.3726, 0.0551, 0.6104], ["O", 0.719, 0.4169, 0.6115], ["Zr", 0.065, 0.0858, 0.3364], ["O", 0.619, 0.8777, 0.5802], ["O", 0.92, 0.9924, 0.5305], ["O", 0.2658, 0.158, 0.2998], ["O", 0.7956, 0.8577, 0.6382], ["O", 0.3205, 0.933, 0.763], ["O", 0.141, 0.4678, 0.5424], ["O", 0.6179, 0.1997, 0.2862], ["O", 0.838, 0.7122, 0.5634], ["O", 0.4185, 0.2704, 0.6109], ["O", 0.4485, 0.1121, 0.4218], ["Zr", 0.1522, 0.4843, 0.3385], ["O", 0.8781, 0.609, 0.332], ["Zr", 0.5751, 0.3834, 0.6735], ["O", 0.6491, 0.549, 0.424], ["O", 0.9522, 0.8746, 0.3279], ["O", 0.2329, 0.9223, 0.3489], ["Zr", 0.3954, 0.3886, 0.3043], ["Zr", 0.1561, 0.6206, 0.4912], ["O", 0.2215, 0.099, 0.7558], ["Zr", 0.2592, 0.5757, 0.6142], ["Zr", 0.5935, 0.8126, 0.8293], ["O", 0.4225, 0.5772, 0.5713], ["O", 0.2822, 0.8796, 0.6606], ["Zr", 0.7917, 0.7378, 0.702], ["Zr", 0.5182, 0.3309, 0.4407], ["O", 0.2653, 0.4646, 0.2682], ["Zr", 0.7868, 0.5944, 0.4908], ["O", 0.8403, 0.236, 0.6827], ["O", 0.6007, 0.3766, 0.7629], ["O", 0.3772, 0.4277, 0.4503], ["O", 0.0397, 0.509, 0.6351], ["Zr", 0.3364, 0.8072, 0.3794], ["O", 0.064, 0.6249, 0.7414], ["Zr", 0.8005, 0.1965, 0.3201], ["O", 0.9678, 0.2584, 0.48], ["O", 0.6873, 0.9686, 0.7084], ["O", 0.2884, 0.7311, 0.5564], ["Zr", 0.1844, 0.2249, 0.6934], ["O", 0.4919, 0.3145, 0.3577], ["O", 0.1583, 0.0355, 0.6589], ["O", 0.7642, 0.9914, 0.8164], ["O", 0.2317, 0.5032, 0.7017], ["O", 0.1781, 0.2386, 0.5197], ["O", 0.7765, 0.212, 0.3965], ["O", 0.135, 0.4893, 0.4244], ["O", 0.7922, 0.5489, 0.6987], ["Zr", 0.3764, 0.3724, 0.552], ["O", 0.4931, 0.8555, 0.8815], ["Zr", 0.5004, 0.6372, 0.42], ["O", 0.9457, 0.7872, 0.7582], ["O", 0.8774, 0.7722, 0.4421], ["O", 0.6713, 0.0079, 0.4758], ["H", 0.2998, 0.5306, 0.2383], ["H", 0.0702, 0.8585, 0.201], ["H", 0.6352, 0.2872, 0.2698], ["H", 0.4415, 0.3049, 0.2099], ["H", 0.3093, 0.4693, 0.8238], ["H", 0.4295, 0.8613, 0.9088], ["H", 0.708, 0.7043, 0.9005], ["H", 0.3829, 0.2477, 0.8792]]}, "structure_after_r2scan": {"lattice_angstrom": [[11.0, 0.0, 0.0], [-5.5, 9.526, 0.0], [0.0, 0.0, 24.323]], "sites_fractional": [["Mo", 0.1333, 0.6327, 0.0538], ["S", 0.8002, 0.2984, 0.989], ["S", 0.8002, 0.3, 0.1175], ["Mo", 0.3007, 0.966, 0.0536], ["S", 0.9678, 0.6329, 0.9889], ["S", 0.9653, 0.6307, 0.1174], ["Mo", 0.1333, 0.1332, 0.0531], ["S", 0.8012, 0.8001, 0.9901], ["S", 0.8004, 0.7986, 0.1179], ["Mo", 0.3002, 0.4664, 0.0538], ["S", 0.9662, 0.1326, 0.9892], ["S", 0.9676, 0.1334, 0.118], ["Mo", 0.4669, 0.7996, 0.0541], ["S", 0.1337, 0.4664, 0.9894], ["S", 0.1333, 0.466, 0.118], ["Mo", 0.4671, 0.2994, 0.0531], ["S", 0.1339, 0.9658, 0.9892], ["S", 0.1338, 0.9673, 0.1169], ["Mo", 0.6331, 0.6325, 0.0535], ["S", 0.3002, 0.3001, 0.989], ["S", 0.3002, 0.2992, 0.1174], ["Mo", 0.8008, 0.9666, 0.0541], ["S", 0.4659, 0.6333, 0.9899], ["S", 0.4669, 0.6325, 0.1182], ["Mo", 0.6339, 0.1326, 0.0536], ["S", 0.3003, 0.7991, 0.9898], ["S", 0.2999, 0.7993, 0.1182], ["Mo", 0.8001, 0.4658, 0.0526], ["S", 0.4672, 0.132, 0.9891], ["S", 0.4673, 0.1333, 0.1177], ["Mo", 0.9671, 0.7986, 0.0535], ["S", 0.6328, 0.4662, 0.9887], ["S", 0.6343, 0.466, 0.117], ["Mo", 0.9669, 0.2993, 0.0535], ["S", 0.6342, 0.9656, 0.9899], ["S", 0.6341, 0.9667, 0.1183], ["Zr", 0.0256, 0.4121, 0.7156], ["O", 0.2243, 0.3613, 0.6163], ["O", 0.9755, 0.5936, 0.5256], ["Zr", 0.9293, 0.5999, 0.6122], ["Zr", 0.1523, 0.2798, 0.4416], ["O", 0.6294, 0.6725, 0.8817], ["Zr", 0.4982, 0.8739, 0.5229], ["O", 0.0886, 0.7997, 0.2267], ["Zr", 0.0306, 0.2623, 0.5616], ["Zr", 0.1588, 0.9312, 0.7171], ["O", 0.5578, 0.0487, 0.6365], ["Zr", 0.7586, 0.0598, 0.6317], ["O", 0.4127, 0.2324, 0.5102], ["O", 0.1918, 0.9845, 0.5556], ["O", 0.4788, 0.1904, 0.6931], ["O", 0.4007, 0.7405, 0.457], ["Zr", 0.443, 0.1668, 0.7729], ["O", 0.4969, 0.3814, 0.2378], ["Zr", 0.8182, 0.9319, 0.4572], ["O", 0.9282, 0.1167, 0.3003], ["O", 0.5683, 0.5786, 0.3337], ["O", 0.3768, 0.6449, 0.3628], ["O", 0.78, 0.5622, 0.8459], ["O", 0.4448, 0.0215, 0.5339], ["Zr", 0.466, 0.9236, 0.7066], ["O", 0.6353, 0.7556, 0.4956], ["O", 0.413, 0.5495, 0.8162], ["Zr", 0.8546, 0.5092, 0.7817], ["O", 0.4187, 0.732, 0.665], ["Zr", 0.5849, 0.5043, 0.8243], ["O", 0.9656, 0.3873, 0.3096], ["O", 0.4647, 0.7804, 0.7665], ["Zr", 0.6505, 0.7095, 0.5801], ["O", 0.6888, 0.8164, 0.3916], ["O", 0.5884, 0.0946, 0.7704], ["O", 0.6444, 0.675, 0.7681], ["Zr", 0.2783, 0.0276, 0.4769], ["O", 0.1812, 0.6793, 0.3262], ["O", 0.9805, 0.1249, 0.626], ["O", 0.4455, 0.2905, 0.8467], ["O", 0.2043, 0.3255, 0.3573], ["O", 0.222, 0.8227, 0.4514], ["O", 0.8721, 0.3368, 0.7855], ["O", 0.0505, 0.2417, 0.7405], ["O", 0.7184, 0.3777, 0.4739], ["Zr", 0.7732, 0.2219, 0.4786], ["Zr", 0.4268, 0.1128, 0.3392], ["Zr", 0.7736, 0.6927, 0.3618], ["O", 0.0009, 0.7931, 0.6529], ["O", 0.9752, 0.0891, 0.4097], ["O", 0.8179, 0.2032, 0.565], ["Zr", 0.0092, 0.9543, 0.5957], ["Zr", 0.0669, 0.773, 0.306], ["O", 0.6014, 0.6069, 0.6613], ["O", 0.2159, 0.129, 0.4242], ["O", 0.4979, 0.9694, 0.3438], ["Zr", 0.4488, 0.6104, 0.7218], ["Zr", 0.783, 0.1264, 0.7638], ["O", 0.4152, 0.4011, 0.7214], ["O", 0.6054, 0.5159, 0.5349], ["Zr", 0.3884, 0.0776, 0.6088], ["O", 0.742, 0.444, 0.6163], ["Zr", 0.0739, 0.0903, 0.337], ["O", 0.6237, 0.8821, 0.5833], ["O", 0.9243, 0.997, 0.5299], ["O", 0.2747, 0.1635, 0.3005], ["O", 0.8076, 0.8661, 0.639], ["O", 0.3245, 0.9479, 0.7631], ["O", 0.1466, 0.4733, 0.5425], ["O", 0.6241, 0.207, 0.2878], ["O", 0.8501, 0.7232, 0.5645], ["O", 0.4401, 0.2984, 0.6138], ["O", 0.459, 0.1189, 0.4242], ["Zr", 0.1602, 0.489, 0.3395], ["O", 0.8859, 0.6137, 0.3317], ["Zr", 0.5935, 0.4055, 0.6756], ["O", 0.6551, 0.5524, 0.426], ["O", 0.9618, 0.8787, 0.3291], ["O", 0.2413, 0.9272, 0.3484], ["Zr", 0.4039, 0.3942, 0.3056], ["Zr", 0.1646, 0.6274, 0.491], ["O", 0.2425, 0.1289, 0.7546], ["Zr", 0.2633, 0.5787, 0.6141], ["Zr", 0.5832, 0.8063, 0.8328], ["O", 0.4324, 0.5879, 0.5726], ["O", 0.2941, 0.9085, 0.6596], ["Zr", 0.8092, 0.7589, 0.707], ["Zr", 0.5232, 0.335, 0.4432], ["O", 0.2753, 0.4721, 0.2691], ["Zr", 0.7945, 0.599, 0.4932], ["O", 0.843, 0.2391, 0.6855], ["O", 0.6268, 0.384, 0.7671], ["O", 0.3849, 0.4333, 0.4549], ["O", 0.0516, 0.5187, 0.6392], ["Zr", 0.343, 0.812, 0.3799], ["O", 0.0469, 0.5886, 0.7519], ["Zr", 0.808, 0.2016, 0.3199], ["O", 0.9717, 0.2607, 0.4795], ["O", 0.6885, 0.9658, 0.7075], ["O", 0.2931, 0.7354, 0.5573], ["Zr", 0.21, 0.2582, 0.6963], ["O", 0.496, 0.3188, 0.3603], ["O", 0.1778, 0.073, 0.6545], ["O", 0.7559, 0.9827, 0.8217], ["O", 0.238, 0.4884, 0.703], ["O", 0.1834, 0.2434, 0.5209], ["O", 0.7842, 0.2153, 0.3965], ["O", 0.1405, 0.4939, 0.4248], ["O", 0.8071, 0.572, 0.7071], ["Zr", 0.3838, 0.3837, 0.5521], ["O", 0.4644, 0.8425, 0.8831], ["Zr", 0.5076, 0.6417, 0.4215], ["O", 0.9706, 0.8555, 0.7553], ["O", 0.8811, 0.7751, 0.4433], ["O", 0.6758, 0.011, 0.4762], ["H", 0.3158, 0.5462, 0.2422], ["H", 0.0976, 0.8669, 0.1994], ["H", 0.6398, 0.2938, 0.2709], ["H", 0.4483, 0.3073, 0.2114], ["H", 0.3206, 0.5022, 0.8321], ["H", 0.3803, 0.8413, 0.8714], ["H", 0.724, 0.7071, 0.895], ["H", 0.363, 0.2578, 0.8693]]}, "definitions": "The barrier for holes is the channel's valence edge less the insulator's, and that for electrons is the insulator's conduction edge less the channel's. By our own rule, the glass's valence edge passes over one filled level for every 20 anions, which in oxides usually puts it 0.2 to 0.7 eV under the highest, and with nitrogen can put it further. Its conduction edge passes over up to as many empty levels that are spread over fewer than ten atoms.", "run_times": ["r²SCAN and HSE06 on the channel in our DFT code, 2 runs (3 to 12 atoms): 8 to 30 s each on 16 vCPUs (AMD EPYC, Intel Xeon).", "melt, quench and vibrations of the glass with PET-MAD, 6 runs (99 atoms): 888 to 1,535 s each on 4 vCPUs (AMD EPYC, Intel Xeon).", "r²SCAN relaxation of the glass in our DFT code, 6 runs (99 atoms): 70 to 394 s each on 16 vCPUs (AMD EPYC, Intel Xeon).", "levels of the glass in our DFT code, once with HSE06 and twice with dielectric-dependent PBE0, 6 runs (99 atoms): 195 to 486 s each on 16 vCPUs (AMD EPYC, Intel Xeon).", "melt and quench of the film with PET-MAD, 16 runs (123 atoms): 1,994 to 2,267 s each on 4 vCPUs (AMD EPYC).", "relaxation of the sheet on the film with PET-MAD and D3, 16 runs (159 atoms): 341 to 618 s each on 4 vCPUs (AMD EPYC).", "r²SCAN+rVV10 relaxation of the stack in our DFT code, 16 runs (159 atoms): 67 to 252 s each on 16 vCPUs (AMD EPYC, Intel Xeon)."]}